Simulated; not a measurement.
{"formula": "V2CoGe", "space_group": "P2_1/m", "property": "magnetocrystalline anisotropy and orbital moments", "method": {"name": "r²SCAN with spin–orbit coupling, in the projected form, by second variation, summed by tetrahedra, without the spins' canting", "program": "dft", "known_error": "On 20 ferromagnetic metals in our tests, given their measured structures and orders, it had the measured easy direction for 16 and the anisotropy constant within a factor of two for 10, but another order can reverse its sign. r²SCAN has no unique form for spins that can tilt. On 60 random magnets with small cells, in the DFT code but with smearing, older PAW data and coarser k-meshes, the spin–orbit part in its multicollinear form, which we trust less, differed from the projected form's by a median of 21%, and had the other sign for 6."}, "notes": ["The anisotropy is for 0 K, and includes the dipolar energy. We haven't tested the orbital moments against measurements.", "The remaining notes are on the crystal's structure and ground state.", "r²SCAN puts the magnetic metals Cr, Fe and Co too low in energy beside many of their compounds, so one that has been made can seem unstable, most of all where that element is among its competing phases.", "r²SCAN can give a metal moments that are too large, or that the real one lacks, and can choose the wrong order."], "structure": {"cell": {"a": 5.217, "b": 4.199, "c": 5.139, "beta": 115.42}, "sites": [["V", "2e", 0.1293, 0.25, 0.358], ["V", "2e", 0.6332, 0.25, 0.3451], ["Co", "2e", 0.164, 0.25, 0.8384], ["Ge", "2e", 0.6784, 0.25, 0.8551]], "relaxed_in": "r²SCAN", "starting_structure": "a calculated one from the Alexandria database"}, "values": {"anisotropy_constant_MJ_per_m3": 0.13, "anisotropy_energy_meV_per_magnetic_atom": 0.021, "easy_axis": "b", "hard_axis": "[1 0 −0.15]", "direction_is_clear_of_the_k_point_error": true, "orbital_moments_μB": {"spins along b": {"V1": 0.0, "V2": -0.004, "Co": 0.058}, "spins along [0.53 0 1]": {"V1": 0.004, "V2": -0.005, "Co": 0.063}}}, "ground_state": {"method": "r²SCAN", "program": "dft", "energy_above_hull_meV_per_atom": 58, "magnetic_order": "antiferromagnetic"}, "notes_on_the_results": {"notes": ["In the calculated order, spins are parallel out to 2.84 Å, and opposed in all of the V2–V2 pairs at 3.28 Å and in all of the Co–Co pairs at 3.54 Å. An element's sites are numbered as they come in the structure. The real crystal's pattern can be another.", "Spin–orbit coupling is added to the collinear state by second variation. In r²SCAN the spin moments within atomic spheres are V2 ±0.88, Co ±1.44 μB. The magnetic atoms are taken to be those of V2 and Co.", "The easiest direction is b. Spins along [0.53 0 1] cost 0.0207 meV per magnetic atom more, and along [1 0 −0.15], the hardest, 0.0421. The barrier between the first two is K = 0.131 MJ/m³, to within about 0.007 from the k-points and how they are summed.", "In meV per magnetic atom, the energy along [0.53 0 1] less that along b is made of +0.0184 from spin–orbit coupling in second variation with smearing, +0.0017 from removing the smearing and +0.0006 from the dipolar fields between the atoms (without a sample's shape). Half the change in each element's spin–orbit energy is V −0.0040, Co +0.0222, Ge −0.0003. That splits what two elements cause together equally between them, and would add up to the first part if second order were exact.", "Orbital moments are means over a site's atoms, projected on orthogonalised (Löwdin) atomic orbitals, in second variation, and positive where parallel to the atom's spin.", "The dipolar part is summed over the spin density of the run without spin–orbit coupling. It leaves out each atom's field on itself, taking an atom to be all the points that lie nearest to it. With touching spheres as the atoms, it would be +0.0007 meV per magnetic atom, in place of +0.0006.", "In its projected form, r²SCAN sees the spin density only along the direction that is being tested, so a tilt of the spins away from that direction has no exchange field. Symmetry lets the spins cant when they lie along some of these directions. The projected form leaves out the energy of that canting, which can exceed the whole anisotropy, and reverse its sign.", "The finest k-mesh has 1,728 points. The directions' energies are summed on it by tetrahedra, which have no smearing but converge more slowly with the k-mesh. The density, the spin and orbital moments and the elements' shares have a Gaussian smearing of 0.1 eV. The PAW data and the cutoff, of 561 eV, are the defaults of the DFT code."]}, "run_times": {"this_property": ["r²SCAN single point (16 atoms, 216 k-points, spin-polarised): 29 s on 8 vCPUs (Intel Xeon).", "NumPy and SciPy, dipolar sum over the spin density: 4 s on 8 vCPUs (Intel Xeon).", "r²SCAN single point with force-theorem magnetic anisotropy, continued from the converged state (16 atoms, 216 k-points, 1,728-point k-mesh for the non-self-consistent bands, spin-polarised): 9.7 min on 8 vCPUs (Intel Xeon).", "Together these used 82 vCPU-minutes."]}}